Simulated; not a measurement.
{"step": "CH* → C* + H*", "face": "TaSi₂(10-12)", "about": "Part of a network of reactions for the thermal atomic layer deposition of TaSi2 on itself. The slab was cut from the crystal at rev-vdW-DF2's lattice (a = 4.800, c = 6.586 Å), and is 7.6 Å thick, with its lowest 52% of atoms held and Si outermost. In rev-vdW-DF2 it had the lowest surface energy of 24 endings of 6 low-index faces that aren't polar, each in its smallest cell, at chemical potentials midway between those of the film's equilibria with its two neighbouring solids. In rev-vdW-DF2's tests of this slab with Cl, CO and an adatom, a finer k-mesh than the energies' moved an energy of adsorption by up to 0.009 eV (0.6%), a wider cell (where the site was the same) by 0.01 eV (0.7%), and more held layers by 0.06 eV (3.8%), where the percentages are of those energies' mean size.", "method": "Plane-wave PAW DFT in our DFT code. rev-vdW-DF2 made the structures and vibrations, from starts that learned potentials proposed, and r²SCAN+rVV10, optB88-vdW and RPBE are single points on those structures. optB88-vdW is close kin to rev-vdW-DF2, so their agreement shows little, and RPBE has no dispersion, so it binds large fragments too weakly. A star marks what is adsorbed. Each fragment is alone in its cell on a clean face, where a film that grows is crowded and rough. Energies are electronic, with no zero-point energy unless they say so. The slab is Ta27Si60, with its lowest 45 atoms held, in a cell of 1.53 nm² by 22.5 Å, with a dipole correction. Its k-mesh is 2×2 shifted for structures and 3×3 shifted for energies, which are extrapolated from a Gaussian smearing of 0.2 eV. Each energy had a search for lower electronic states. rev-vdW-DF2's also tested for a magnet, and the other methods have spin only where it found one. Wavenumbers are with the slab held still, so by the reduced mass the stretch of a bond to one of its atoms is too low, by up to about half where that atom is much the lighter. Reactants and products are each at their lowest found, and apart, from runs that aren't among those timed here. Atoms count as bonded within 1.22 times the sum of their covalent radii plus 0.1 Å, and hollows of different stacking aren't told apart.", "search": "The learned potential PET-MAD began 18 scans and 40 guesses with the bonds half made, and refined the lowest, which it also tried at 24 other places. Another learned potential climbed from 32 copies of the lowest tops. DFT tried 2 of the lowest paths, and a lower one may exist. Moves between sites and conformers are taken to be faster than the step. One calculator jumped between all these structures, which is the likely cause of any warning on its trajectory's energy.", "known_errors": ["Against 15 barriers of small molecules on Ru, Rh, Ir and NiAl, derived from measurements (three are those of functionals that match molecular beams, one of them RPBE), the mean absolute error was 0.41 eV (46% of the mean size) in rev-vdW-DF2, 0.50 (55%) in r²SCAN+rVV10, 0.35 (39%) in optB88-vdW and 0.16 (18%) in RPBE. On average rev-vdW-DF2 put the 7 from the gas 0.56 eV (77%) too low, the 5 splittings on the surface 0.29 eV (31%) too low and the 3 recombinations 0.28 eV (22%) too high. In rev-vdW-DF2, 29 differences between them of over 0.2 eV (0.87 on average) were 58% off, and 86% had the right sign. So rev-vdW-DF2 missed our pass mark (0.2 eV and 25%, with differences under 50% off and 85% right in sign). RPBE met it. Trends between faces are barely tested. No measured case had a halogen, a precursor or a large ligand, or was on Mo or a silicide.", "A random 162 steps were searched again on PET-MAD alone, about three times as hard and from another seed. In rev-vdW-DF2 its top was over 0.1 eV lower (about 14% of a typical barrier) in 24, and that much higher in 11. Only 10 of the lower ones were converged saddles that lead to the products, and those were at most 0.5 eV lower.", "As a test of the program alone, VASP made r²SCAN+rVV10 single points on the same structures for 1099 steps of smaller fragments without spin. Its barriers differed from our DFT code's by a mean 0.004 eV (0.6% of their mean size), and by at most 0.03."], "outcome": "The top is a saddle that was converged on DFT's forces, with a negative curvature along its mode. DFT relaxations from its two sides gave the structures before and after it. Those could stop at 0.05 eV/Å, so either may be a shelf and no true minimum.", "top_above_the_reactants_eV": {"rev-vdW-DF2": 1.45, "r²SCAN+rVV10": 1.59, "optB88-vdW": 1.49, "RPBE": 1.58, "range": "0.14 eV, 9% of their mean size (0.14 eV without RPBE)"}, "reaction_energy_eV": {"rev-vdW-DF2": 0.79, "r²SCAN+rVV10": 0.86, "optB88-vdW": 0.79, "RPBE": 0.93, "range": "0.14 eV, 17% of their mean size (0.07 eV without RPBE)", "signs": "agree"}, "rates": {"about": "By transition-state theory, at kT/h over the highest in free energy of the top and the two sides, with no tunnelling, diffusion or count of equivalent paths. Where two fragments meet, a constant is per site, and is to be multiplied by both coverages. The adsorbate's atoms vibrate harmonically on a rigid slab, with imaginary modes and those under 50 cm⁻¹ raised to that, which understates the entropy of what is loosely bound.", "°C": [200, 300, 400], "forward": {"rev-vdW-DF2_zero_point_change_to_the_top_eV": -0.15, "rev-vdW-DF2_prefactor_over_the_top_at_300_°C_per_s": "1.1e+13", "log10_rate_constant_per_s": {"rev-vdW-DF2": [-0.9, 1.6, 3.4], "r²SCAN+rVV10": [-2.3, 0.4, 2.4], "optB88-vdW": [-1.2, 1.3, 3.1], "RPBE": [-2.2, 0.5, 2.4], "range": [1.4, 1.2, 1.0], "range_without_RPBE": [1.4, 1.2, 1.0]}}, "backward": {"rev-vdW-DF2_zero_point_change_to_the_top_eV": -0.05, "rev-vdW-DF2_prefactor_over_the_top_at_300_°C_per_s": "1.0e+13", "log10_rate_constant_per_s": {"rev-vdW-DF2": [6.5, 7.7, 8.5], "r²SCAN+rVV10": [5.7, 7.0, 8.0], "optB88-vdW": [6.0, 7.3, 8.2], "RPBE": [6.6, 7.7, 8.6], "range": [0.9, 0.7, 0.6], "range_without_RPBE": [0.8, 0.7, 0.5]}}}, "in_rev-vdW-DF2": {"apart": {"CH*": "C to 2 Si and 1 Ta", "C*": "C to 1 Si and 2 Ta", "H*": "H to 1 Si and 1 Ta"}, "along_the_path": {"before": {"eV_against_the_top_on_the_structures_mesh": -1.3, "parting_C1–H2_Å": 1.09, "bonded": "C to 1 Si and 2 Ta"}, "top": {"eV_against_the_top_on_the_structures_mesh": 0.0, "parting_C1–H2_Å": 1.69, "bonded": "C to 1 Si and 2 Ta; H to 1 Ta"}, "after": {"eV_against_the_top_on_the_structures_mesh": -0.51, "parting_C1–H2_Å": 2.7, "bonded": "C to 1 Si and 2 Ta; H to 1 Si and 1 Ta"}}, "at_the_top": {"bonds_to_the_slab_Å": {"C1–Si(s)": [1.85], "C1–Ta(s)": [2.06, 2.12], "H2–Ta(s)": [1.89]}, "bader_charge_e": -1.69, "bader_charges_e": {"C1": -1.54, "H2": -0.14}, "work_function_eV": {"clean": 4.94, "with_it": 4.87}, "d_band_centre_of_the_bonded_atoms_when_clean_eV": 0.59, "largest_move_of_a_slab_atom_Å": 0.76, "wavenumbers_cm-1": "1102i 362 498 620 691 1489", "structure_Å": "C1 0.00 0.00 -0.18; H2 1.31 0.94 0.36; Ta(s) -1.21 1.09 -1.54; Ta(s) 1.80 -0.05 -1.19; Si(s) -1.29 -1.32 -0.08"}}, "notes_on_the_results": {"doubts": ["C* moves an atom of the slab by 0.83 Å, so it doesn't simply lie on the face as that was cut.", "The top moves an atom of the slab by 0.76 Å, so it doesn't simply lie on the face as that was cut."]}, "run_times": ["a search for a fragment's poses with the learned potential PET-MAD (89 atoms): 84 s on 16 vCPUs (AMD EPYC).", "a search for a step's saddles with the learned potential PET-MAD (89 atoms): 414 s on 16 vCPUs (Intel Xeon).", "rev-vdW-DF2 search for a saddle and its ends in our DFT code, with the learned potential PET-MAD choosing the steps (89 atoms): 1,125 s on 16 vCPUs (AMD EPYC).", "rev-vdW-DF2 relaxation of a slab in our DFT code (87 atoms): 36 s on 16 vCPUs (AMD EPYC).", "rev-vdW-DF2 single point on a slab in our DFT code, with a search for lower electronic states, 3 runs (87 to 89 atoms): 24 to 799 s each on 16 vCPUs (AMD EPYC, Intel Xeon).", "r²SCAN+rVV10 single point on a slab in our DFT code, with a search for lower electronic states, 2 runs (87 to 89 atoms): 109 to 129 s each on 16 vCPUs (AMD EPYC).", "optB88-vdW single point on a slab in our DFT code, with a search for lower electronic states, 2 runs (87 to 89 atoms): 45 to 50 s each on 16 vCPUs (AMD EPYC).", "RPBE single point on a slab in our DFT code, with a search for lower electronic states, 2 runs (87 to 89 atoms): 39 to 48 s each on 16 vCPUs (AMD EPYC).", "searches for saddles and their ends with a learned potential, and not DFT (89 atoms): 12 s on one shared H100.", "rev-vdW-DF2 force constants of an adsorbate by finite differences in our DFT code (89 atoms): 225 s on 16 vCPUs (AMD EPYC)."]}